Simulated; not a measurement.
{"formula": "GeIrTe", "space_group": "P2_1", "property": "Mössbauer parameters", "of": {"nucleus": "193Ir"}, "method": {"name": "r²SCAN", "program": "dft", "known_error": "These runs use's own PAW data, which differ from the ground state's."}, "notes": ["Spin–orbit coupling is left out, which can move the gradients at and beside Ir and Te. In our tests it moved some heavy elements' by next to nothing, and Bi's in Bi₂Se₃ by over half.", "Where the asymmetry is near 1, the signs and Vzz's axis say little.", "The remaining notes are on the crystal's structure and ground state.", "With spin–orbit coupling a gap in r²SCAN is usually too narrow, so it needn't be nearer the real one than the gap without."], "caution": "The crystal's structure or ground state is in some doubt; see the notes after the results.", "values": {"sites": {"Ir1": {"isomer_shift_mm_per_s": -0.31, "quadrupole_splitting_mm_per_s": 2.93, "Vzz_1e21_V_per_m2": 17.2, "asymmetry": 0.83, "Vzz_axis": "at 38° to its shortest bond (to Ge)"}, "Ir2": {"isomer_shift_mm_per_s": -0.29, "quadrupole_splitting_mm_per_s": 2.37, "Vzz_1e21_V_per_m2": 15.1, "asymmetry": 0.34, "Vzz_axis": "at 88° to its shortest bond (to Ge)"}}, "mean_isomer_shift_mm_per_s": -0.3}, "structure": {"cell": {"a": 6.414, "b": 6.376, "c": 6.523, "beta": 114.2}, "sites": [["Ge", "2a", 0.145, 0, 0.1348], ["Ge", "2a", 0.3515, 0.4929, 0.4228], ["Ir", "2a", 0.269, 0.648, 0.0507], ["Ir", "2a", 0.2769, 0.1464, 0.5347], ["Te", "2a", 0.1551, 0.7635, 0.6237], ["Te", "2a", 0.3361, 0.2672, 0.9362]], "relaxed_in": "r²SCAN", "starting_structure": "a calculated one from the Alexandria database"}, "ground_state": {"method": "r²SCAN", "program": "dft", "energy_above_hull_meV_per_atom": 97, "magnetic_order": "none"}, "notes_on_the_results": {"notes": ["The parameters are for atoms at rest. Velocities are for the γ ray of 73 keV. The splitting has the sign of eQVzz, for the ground level's tabulated quadrupole moment Q of +751 mb (Stone, IAEA, INDC(NDS)-0833, 2021). A site's number counts its element's sites in the structure's order.", "By Löwdin's projections in the DFT code, Ir1's d orbitals hold 8.09 electrons, and dxy + dx²−y² − (dxz + dyz)/2 − dz² is +0.09, with z along the axis of Vzz; Ir2's d orbitals hold 8.09 electrons, and dxy + dx²−y² − (dxz + dyz)/2 − dz² is +0.07, with z along the axis of Vzz. These counts move charge from anions to cations, so they compare only between sites with like neighbours, and to about 0.03 electron. A positive imbalance makes Vzz more positive, but uneven p orbitals, which aren't counted, often outweigh it.", "The isomer shift is against Ir metal, from the density at the nucleus by a straight line that is fitted to the measured shifts of 7 sites. So few sites make the known error itself unsure, and five of them are complex ions, which we calculated in salts of our own choice.", "The remaining notes are on the crystal's structure and ground state.", "The crystal lies 97 meV per atom above another structure of this formula, one from Alexandria in space group P2_1/c.", "Without spin–orbit coupling, a narrow gap in r²SCAN of a compound of Sb, Te, Hg or Tl can be too wide as well as too narrow."]}, "run_times": {"this_property": ["r²SCAN single point with electric field gradients (12 atoms, 180 k-points): 89 s on 4 vCPUs (Intel Xeon).", "r²SCAN single point (12 atoms, 180 k-points): 92 s on 4 vCPUs (Intel Xeon).", "Together these used 12 vCPU-minutes."]}}